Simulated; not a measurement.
{"material": "amorphous SiO₂/largely crystalline HfO₂ with an oxide layer of 50% Tm and 50% Y", "family": "dipole layers between amorphous silica and largely crystalline hafnia", "design": {"dopant": "Y", "codopant": "Tm", "share": 50}, "added_cations_1e14_per_cm2": {"Tm": 3.63, "Y": 3.63}, "method": "Learned potentials made this structure. NEP89 quenched the two films, and PET-MAD relaxed them, and then, with every mass set to 25 u, melted the middle of the stack at 5000 K, held it at 3200 K for 4.5 ps, cooled it to 1400 K in 9 ps and then to 100 K, and relaxed it. r²SCAN in our DFT code at 500 eV (PAW, Γ point, dipole correction) then relaxed it for up to 12 steps, towards 0.12 eV/Å. Atoms tagged 0 stayed where the potentials put them, and those tagged 2 moved as one body. The undoped stacks' and crystalline oxides' values were calculated beforehand in our DFT code, with the same PAW files. A threshold shift is the vacuum step of a blank, which is the same stack with a layer of HfO₂, less this stack's. The learned potential is poor for open 4f shells, so it melted Lu in place of Tm, and only the DFT relaxation tells the two apart. There Tm is trivalent, with its 4f electrons held in the core, so their levels are left out of the gap.", "check_against_measurements": "This method missed its check: for six elements, differences between mean shifts were 0.32 V off, where 0.25 was allowed and predicting no change gives 0.44. That supports a large change's direction, and not its size. The other quantities are unchecked. No measured shift was compared for Tm. Measured with Y alone, in other stacks: −0.14 V for 0.1 nm of its oxide, and −0.22 V for 0.7 nm (Zheng et al., IEEE Transactions on Electron Devices, 2022).", "limits": "There is no silicon channel, gate metal or fixed charge, and the layer was put at the interface by hand. The potentials have no explicit long-range electrostatics. PET-MAD's energies favour large dipoles more than r²SCAN's do, so it probably exaggerates differences between layers. The slab's free faces can set its gap. The melt's height is fixed by an assumed volume for each oxide, which the added thickness mostly repeats.", "note": "This is one small glass. Its step scatters from glass to glass by 0.6 to 1.2 V, depending on the layer, so only the mean of many is a prediction. A state's shares are as our DFT code divides it among the atoms, and another division would give other shares.", "caution": "Some of these results are doubtful; see the notes after them.", "zero_of_the_shifts": "The blank only adds HfO₂ to HfO₂, which should shift nothing, yet its vacuum step lies 0.26 ± 0.05 V from that of the stack with no layer, for an unknown cause. So the zero of these shifts is unsure by about that much, and those from the blank were mostly more negative than the measured ones.", "threshold_shift_of_all_cells_V": {"mean": -0.305, "standard_error": 0.077, "cells": 127, "mean_from_the_stack_with_no_layer": -0.043}, "r2SCAN": {"vacuum_step_hafnia_less_silica_eV": -1.116, "slab_gap_eV": 4.15, "highest_filled_state_shares": {"O": 0.94, "Si": 0.0, "Hf": 0.03, "Tm": 0.0, "Y": 0.02}, "lowest_empty_state_shares": {"O": 0.39, "Si": 0.0, "Hf": 0.61, "Tm": 0.0, "Y": 0.0}, "threshold_shift_V": -0.502, "largest_force_left_eV_per_angstrom": 0.134, "dopants": {"Tm": {"effective_coordination_number": 4.71, "oxygen_bond_angstrom": 2.164, "share_of_its_oxygens_on_Si": 0.19, "share_of_its_oxygens_on_Hf": 0.62}, "Y": {"effective_coordination_number": 5.06, "oxygen_bond_angstrom": 2.279, "share_of_its_oxygens_on_Si": 0.33, "share_of_its_oxygens_on_Hf": 0.56}}, "Si_O_Si_bridges": 44, "oxygens_on_one_Si": 8, "O_O_bonds": 0}, "structure_from_the_learned_potentials": {"cell_angstrom": [10.5, 10.5, 29.0], "elements": "O O O O Si O Si O O O O O Si O O Si Si Si O Si Si O O O Si O Si O O Si O O O Si O O O O O Si Si O O Si O O O O O Si Si O O O O O O Si Si O Si O O O Si Si O O Si O O Si O O Hf Hf O O O O O O O O O Hf Hf O Hf O Hf Hf Hf Hf O O Hf O Hf O O O O O O O O Hf Hf O Hf Hf Hf O O O Hf O O O O O O Hf O Hf O O O O O O Hf Hf O O O Hf O O O O Hf Hf Tm O O O O Y O O Tm Y O O O O Y Tm Y O Tm O", "tags": "10110000110111101011100100001110110111110001000101110100000011100101001011211212112221121211122221221211121222221122222121121111121221211112221211111111111111111111", "positions_angstrom": [[4.091, 8.747, 16.016], [8.443, 6.073, 7.749], [5.99, 8.398, 12.518], [6.143, 0.471, 12.06], [9.724, 2.888, 8.23], [2.887, 0.908, 7.934], [4.263, 3.494, 6.902], [10.034, 6.24, 5.739], [0.74, 8.82, 10.075], [1.495, 10.352, 12.042], [4.219, 4.968, 6.235], [9.762, 6.564, 10.24], [3.344, 1.828, 9.187], [4.245, 7.404, 10.786], [0.827, 7.692, 12.288], [7.697, 0.242, 5.76], [1.717, 1.435, 11.761], [8.454, 5.959, 6.115], [6.612, 2.386, 10.48], [9.665, 2.863, 13.152], [4.875, 7.21, 12.295], [3.634, 6.554, 8.097], [2.22, 6.694, 5.933], [8.601, 3.342, 11.982], [1.938, 1.7, 6.848], [7.77, 4.581, 5.525], [6.352, 8.117, 6.019], [4.83, 7.526, 5.875], [7.794, 4.686, 9.93], [6.047, 0.832, 10.493], [6.859, 10.115, 14.51], [3.028, 2.708, 6.146], [8.899, 8.84, 8.929], [8.998, 5.545, 9.198], [8.655, 2.882, 7.042], [9.015, 2.204, 9.544], [4.355, 10.08, 13.785], [3.92, 4.912, 10.307], [2.068, 1.911, 10.211], [8.056, 3.159, 10.493], [7.491, 9.409, 8.403], [9.236, 10.458, 5.316], [0.541, 7.594, 7.834], [0.896, 9.181, 13.034], [6.641, 9.567, 5.287], [3.904, 3.24, 8.494], [10.012, 4.357, 8.865], [6.71, 10.131, 9.652], [6.643, 8.289, 7.602], [3.468, 6.324, 9.758], [5.907, 9.872, 13.21], [1.954, 9.099, 14.306], [7.672, 0.173, 7.394], [9.982, 9.51, 13.644], [0.144, 10.117, 7.601], [0.609, 8.67, 5.432], [5.844, 3.1, 6.731], [0.024, 8.908, 8.682], [0.727, 7.261, 6.233], [7.322, 1.73, 5.208], [0.671, 7.299, 10.724], [3.089, 1.889, 12.49], [1.881, 6.454, 10.127], [1.306, 0.767, 5.676], [0.179, 10.134, 5.971], [3.526, 8.821, 14.507], [0.671, 2.4, 7.649], [10.114, 4.196, 13.967], [3.73, 6.478, 6.5], [7.495, 7.1, 5.473], [4.521, 1.106, 10.028], [7.357, 3.101, 6.114], [8.109, 4.077, 18.637], [2.5, 1.835, 19.778], [7.583, 7.163, 23.364], [1.406, 3.541, 19.655], [9.948, 5.544, 16.293], [8.731, 1.913, 23.792], [2.706, 0.149, 17.935], [9.057, 3.664, 21.979], [5.314, 0.077, 18.06], [3.131, 4.103, 14.082], [3.48, 5.409, 23.79], [1.083, 3.66, 21.786], [1.044, 8.912, 23.745], [3.946, 1.827, 18.141], [1.286, 0.17, 19.585], [8.732, 8.911, 23.792], [6.505, 3.531, 19.652], [6.331, 3.665, 21.78], [3.876, 8.974, 18.246], [3.44, 2.149, 14.508], [1.543, 7.143, 19.728], [7.583, 3.663, 23.366], [3.486, 8.916, 23.789], [6.29, 8.914, 23.734], [4.922, 8.915, 22.259], [10.301, 0.043, 18.092], [10.174, 8.913, 22.27], [3.485, 1.913, 23.788], [7.626, 1.763, 19.681], [3.802, 3.663, 21.971], [7.693, 9.171, 19.535], [8.206, 6.848, 18.741], [3.055, 7.129, 18.322], [3.807, 7.164, 21.979], [2.552, 5.267, 19.86], [4.922, 1.915, 22.259], [7.586, 0.162, 23.366], [1.041, 1.914, 23.747], [10.174, 1.914, 22.271], [2.336, 3.662, 23.369], [6.411, 0.195, 19.71], [5.134, 8.913, 20.117], [9.055, 7.166, 21.974], [6.286, 5.414, 23.736], [2.336, 7.163, 23.37], [6.333, 7.162, 21.778], [1.085, 7.166, 21.785], [5.273, 3.607, 18.126], [3.806, 0.166, 21.972], [5.507, 5.493, 19.944], [2.471, 8.995, 19.829], [2.34, 0.163, 23.371], [0.194, 3.652, 18.009], [6.501, 7.344, 19.634], [6.774, 6.793, 15.013], [10.487, 1.913, 20.13], [5.11, 1.894, 20.063], [1.038, 5.417, 23.738], [5.598, 7.616, 17.902], [8.728, 5.416, 23.789], [4.919, 5.413, 22.261], [3.902, 5.223, 18.256], [6.29, 1.916, 23.733], [0.26, 7.24, 18.189], [0.004, 5.39, 20.107], [9.574, 5.419, 18.258], [10.466, 8.914, 20.184], [9.058, 0.163, 21.98], [1.084, 0.162, 21.79], [6.333, 0.162, 21.78], [9.352, 8.709, 18.434], [10.17, 5.416, 22.265], [6.455, 8.474, 16.098], [8.817, 1.86, 14.099], [5.349, 5.69, 12.598], [8.083, 1.345, 16.701], [8.488, 8.86, 16.61], [4.446, 3.723, 11.936], [0.418, 2.209, 12.325], [4.599, 1.879, 16.144], [6.746, 2.148, 15.256], [9.206, 0.027, 15.337], [1.708, 2.237, 15.404], [2.73, 3.554, 17.953], [5.36, 2.914, 13.758], [3.582, 5.418, 16.329], [5.151, 5.165, 14.839], [9.207, 2.062, 18.309], [1.444, 4.308, 15.695], [3.88, 7.48, 13.613], [8.518, 5.493, 14.832], [7.095, 4.179, 15.448]]}, "structure_after_r2SCAN": {"cell_angstrom": [10.5, 10.5, 29.0], "elements": "O O O O Si O Si O O O O O Si O O Si Si Si O Si Si O O O Si O Si O O Si O O O Si O O O O O Si Si O O Si O O O O O Si Si O O O O O O Si Si O Si O O O Si Si O O Si O O Si O O Hf Hf O O O O O O O O O Hf Hf O Hf O Hf Hf Hf Hf O O Hf O Hf O O O O O O O O Hf Hf O Hf Hf Hf O O O Hf O O O O O O Hf O Hf O O O O O O Hf Hf O O O Hf O O O O Hf Hf Tm O O O O Y O O Tm Y O O O O Y Tm Y O Tm O", "tags": "10110000110111101011100100001110110111110001000101110100000011100101001011211212112221121211122221221211121222221122222121121111121221211112221211111111111111111111", "positions_angstrom": [[4.29, 8.742, 15.912], [8.443, 6.073, 7.749], [5.967, 8.412, 12.529], [6.111, 0.474, 12.022], [9.724, 2.888, 8.23], [2.887, 0.908, 7.934], [4.263, 3.494, 6.902], [10.034, 6.24, 5.739], [0.72, 8.83, 10.088], [1.757, 10.242, 12.044], [4.219, 4.968, 6.235], [9.776, 6.558, 10.259], [3.404, 1.813, 9.156], [4.292, 7.398, 10.733], [0.836, 7.68, 12.31], [7.697, 0.242, 5.76], [1.9, 1.328, 11.716], [8.454, 5.959, 6.115], [6.684, 2.389, 10.516], [9.892, 2.762, 13.034], [4.854, 7.232, 12.268], [3.634, 6.554, 8.097], [2.22, 6.694, 5.933], [8.77, 3.353, 11.968], [1.938, 1.7, 6.848], [7.77, 4.581, 5.525], [6.352, 8.117, 6.019], [4.83, 7.526, 5.875], [7.823, 4.687, 9.962], [6.103, 0.846, 10.473], [6.806, 10.164, 14.439], [3.028, 2.708, 6.146], [8.899, 8.816, 8.9], [9.007, 5.551, 9.203], [8.655, 2.882, 7.042], [9.04, 2.194, 9.54], [4.3, 10.151, 13.74], [3.909, 4.898, 10.318], [2.154, 1.835, 10.18], [8.124, 3.161, 10.51], [7.491, 9.409, 8.403], [9.236, 10.458, 5.316], [0.541, 7.594, 7.834], [0.988, 9.172, 13.04], [6.641, 9.567, 5.287], [3.904, 3.24, 8.494], [10.012, 4.357, 8.865], [6.772, 10.124, 9.673], [6.643, 8.289, 7.602], [3.482, 6.314, 9.753], [5.857, 9.9, 13.174], [1.961, 9.098, 14.413], [7.672, 0.173, 7.394], [10.106, 9.662, 13.6], [0.144, 10.117, 7.601], [0.609, 8.67, 5.432], [5.844, 3.1, 6.731], [0.024, 8.908, 8.682], [0.727, 7.261, 6.233], [7.322, 1.73, 5.208], [0.683, 7.309, 10.735], [3.236, 1.888, 12.428], [1.898, 6.484, 10.127], [1.306, 0.767, 5.676], [0.179, 10.134, 5.971], [3.566, 8.83, 14.488], [0.671, 2.4, 7.649], [10.483, 4.03, 13.857], [3.73, 6.478, 6.5], [7.495, 7.1, 5.473], [4.617, 1.094, 9.918], [7.357, 3.101, 6.114], [8.582, 4.155, 18.486], [2.982, 1.911, 19.632], [8.096, 7.229, 23.182], [1.878, 3.603, 19.474], [10.342, 5.534, 16.094], [9.244, 1.979, 23.61], [3.157, 0.226, 17.775], [9.57, 3.73, 21.797], [5.774, 0.17, 17.901], [3.346, 3.933, 14.187], [3.994, 5.475, 23.607], [1.596, 3.726, 21.604], [1.557, 8.978, 23.562], [4.41, 1.878, 18.031], [1.78, 0.225, 19.407], [9.245, 8.977, 23.61], [6.972, 3.602, 19.478], [6.844, 3.731, 21.597], [4.348, 9.039, 18.034], [3.685, 1.971, 14.47], [2.04, 7.206, 19.549], [8.096, 3.729, 23.183], [4.0, 8.982, 23.606], [6.803, 8.98, 23.551], [5.436, 8.981, 22.077], [10.82, 0.12, 17.886], [10.687, 8.979, 22.088], [3.999, 1.979, 23.606], [8.084, 1.838, 19.532], [4.315, 3.729, 21.789], [8.196, 9.252, 19.322], [8.677, 6.936, 18.493], [3.611, 7.17, 18.247], [4.32, 7.23, 21.797], [3.012, 5.3, 19.701], [5.435, 1.981, 22.076], [8.099, 0.228, 23.183], [1.555, 1.98, 23.565], [10.687, 1.98, 22.089], [2.849, 3.728, 23.187], [6.892, 0.25, 19.535], [5.641, 8.984, 19.949], [9.568, 7.232, 21.792], [6.799, 5.48, 23.554], [2.849, 7.229, 23.188], [6.846, 7.228, 21.595], [1.598, 7.232, 21.603], [5.751, 3.629, 17.941], [4.319, 0.232, 21.79], [6.006, 5.57, 19.731], [2.964, 9.063, 19.642], [2.854, 0.228, 23.188], [0.655, 3.707, 17.796], [6.981, 7.438, 19.422], [7.203, 6.706, 14.871], [10.97, 1.981, 19.951], [5.592, 1.959, 19.908], [1.551, 5.483, 23.555], [6.134, 7.811, 17.688], [9.241, 5.482, 23.606], [5.433, 5.478, 22.079], [4.383, 5.25, 18.102], [6.803, 1.982, 23.55], [0.76, 7.278, 17.995], [0.469, 5.439, 19.918], [10.039, 5.498, 18.076], [10.964, 8.981, 19.983], [9.572, 0.229, 21.797], [1.598, 0.228, 21.608], [6.847, 0.228, 21.597], [9.844, 8.769, 18.22], [10.683, 5.482, 22.082], [7.079, 8.494, 15.86], [9.124, 1.736, 13.988], [5.36, 5.731, 12.611], [8.635, 1.35, 16.539], [9.096, 8.997, 16.373], [4.502, 3.738, 11.975], [0.55, 2.063, 12.16], [4.912, 1.874, 16.027], [7.169, 1.939, 15.063], [10.242, 0.315, 15.426], [1.797, 1.904, 15.238], [3.171, 3.595, 17.739], [5.594, 2.823, 13.654], [4.215, 5.554, 16.224], [5.61, 4.994, 14.766], [9.652, 2.144, 18.186], [1.625, 4.095, 15.605], [3.774, 7.572, 13.465], [8.914, 5.432, 14.609], [7.565, 4.021, 15.182]]}, "notes_on_the_results": {"known_limit": "Where our DFT code holds a lanthanide's 4f shell in the core, it uses pslibrary's PAW files with an added f projector. That projector was set by agreement with VASP, so a repeat in VASP isn't wholly independent. "}, "run_times": ["melt and quench of 2 cells with the learned potential PET-MAD, 64 runs (164 atoms): 2,358 to 5,002 s each on 4 vCPUs (AMD EPYC, Intel Xeon).", "r²SCAN relaxation in our DFT code, 128 runs (164 atoms): 153 to 1,364 s each on 16 vCPUs (AMD EPYC, Intel Xeon).", "HSE06 single point in our DFT code, 4 runs (164 atoms): 832 to 1,126 s each on 16 vCPUs (AMD EPYC, Intel Xeon)."]}